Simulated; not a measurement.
{"formula": "Mg2Co3O8", "space_group": "P6_3mc", "property": "infrared spectrum", "method": {"name": "r²SCAN+U (U = 2.3 eV on Co), from the harmonic vibrations at Γ and the Born charges, with those charges from Berry phases, and with the electronic permittivity in HSE06", "program": "dft", "known_error": "In our tests of r²SCAN on 200 measured infrared and Raman lines of 41 crystals, half of the frequencies were within 1.6% and nine in ten within 7%, soft ones worst, but no intensity was compared with a measurement; none of those tests was on a magnet."}, "notes": ["In our tests HSE06's electronic permittivity was 5% below the measured one in MnO, and 7 to 25% below PBEsol+U's in four oxides.", "By symmetry, the optical modes are 13E2, seen in Raman spectra alone; 9A1 + 12E1, seen in both Raman and infrared spectra; and 3A2 + 10B1 + 3B2, seen in neither.", "Only a few kinds of bond are examined in naming a mode's motion, so it may also stretch others.", "The lines are at their harmonic, transverse frequencies. Stability away from Γ wasn't calculated. Intensities are areas, averaged over directions and for a mole of the formula as it's written. A relative one has the largest as 100, and is null where symmetry forbids the line. Brackets give the direction of the field that is absorbed. Only the main shares of the kinetic energy are given.", "The remaining notes are on the crystal's structure and ground state.", "In our tests on oxides, the gap in r²SCAN with a U missed measured ones by 0.5 eV on average, and was about as often too wide as too narrow.", "r²SCAN+U can choose the wrong magnetic order, or give one to a crystal that really has none."], "caution": "The crystal's structure or ground state is in some doubt; see the notes after the results.", "structure": {"cell": {"a": 5.648, "c": 9.236}, "sites": [["Mg", "2b", "1/3", "2/3", 0], ["Mg", "2b", "1/3", "2/3", 0.4033], ["Co", "6c", 0.1641, 0.8359, 0.6802], ["O", "2a", 0, 0, 0.0733], ["O", "2b", "1/3", "2/3", 0.788], ["O", "6c", 0.1575, 0.8425, 0.2788], ["O", "6c", 0.4813, 0.5187, 0.5655]], "relaxed_in": "r²SCAN+U (U = 2.3 eV on Co)", "starting_structure": "a calculated one from the Alexandria database"}, "values": {"infrared_active_lines": 21, "strongest_line_cm-1": 537, "its_intensity_km_per_mol": 3482, "total_intensity_km_per_mol": 9726, "highest_polar_longitudinal_frequency_cm-1": 766, "lines": [{"frequency_cm-1": 91, "symmetry": "E2", "relative_intensity": null, "raman_active": true, "kinetic_energy": "Co 60%, O 36%"}, {"frequency_cm-1": 162, "symmetry": "B1", "relative_intensity": null, "raman_active": false, "kinetic_energy": "Co 60%, O 36%"}, {"frequency_cm-1": 216, "symmetry": "E2", "relative_intensity": null, "raman_active": true, "kinetic_energy": "Mg 60%, O 36%"}, {"frequency_cm-1": 227, "symmetry": "A2", "relative_intensity": null, "raman_active": false, "kinetic_energy": "Co 80%, O 20%"}, {"frequency_cm-1": 231, "symmetry": "B2", "relative_intensity": null, "raman_active": false, "kinetic_energy": "Co 82%, O 18%"}, {"frequency_cm-1": 248, "symmetry": "E1 (⊥ c)", "relative_intensity": 0, "raman_active": true, "kinetic_energy": "Co 37%, O 35%, Mg 28%"}, {"frequency_cm-1": 261, "symmetry": "E2", "relative_intensity": null, "raman_active": true, "kinetic_energy": "Co 52%, O 39%"}, {"frequency_cm-1": 262, "symmetry": "E1 (⊥ c)", "relative_intensity": 3, "raman_active": true, "kinetic_energy": "Mg 42%, Co 31%, O 26%"}, {"frequency_cm-1": 279, "symmetry": "A1 (∥ c)", "relative_intensity": 0, "raman_active": true, "kinetic_energy": "Mg 73%, O 24%"}, {"frequency_cm-1": 294, "symmetry": "E1 (⊥ c)", "relative_intensity": 5, "raman_active": true, "kinetic_energy": "O 69%, Co 24%"}, {"frequency_cm-1": 295, "symmetry": "B1", "relative_intensity": null, "raman_active": false, "kinetic_energy": "Mg 84%"}, {"frequency_cm-1": 305, "symmetry": "E2", "relative_intensity": null, "raman_active": true, "kinetic_energy": "O 41%, Mg 36%, Co 24%"}, {"frequency_cm-1": 333, "symmetry": "E2", "relative_intensity": null, "raman_active": true, "kinetic_energy": "Mg 36%, Co 33%, O 31%"}, {"frequency_cm-1": 347, "symmetry": "A1 (∥ c)", "relative_intensity": 17, "raman_active": true, "kinetic_energy": "Mg 80%, O 16%", "motion": "stretches Mg–O"}, {"frequency_cm-1": 348, "symmetry": "E1 (⊥ c)", "relative_intensity": 2, "raman_active": true, "kinetic_energy": "Mg 67%, O 21%"}, {"frequency_cm-1": 366, "symmetry": "B1", "relative_intensity": null, "raman_active": false, "kinetic_energy": "Mg 73%, O 23%"}, {"frequency_cm-1": 394, "symmetry": "B1", "relative_intensity": null, "raman_active": false, "kinetic_energy": "O 80%, Co 15%"}, {"frequency_cm-1": 408, "symmetry": "E1 (⊥ c)", "relative_intensity": 8, "raman_active": true, "kinetic_energy": "Co 73%, O 23%"}, {"frequency_cm-1": 411, "symmetry": "A1 (∥ c)", "relative_intensity": 0, "raman_active": true, "kinetic_energy": "O 67%, Co 22%"}, {"frequency_cm-1": 424, "symmetry": "E2", "relative_intensity": null, "raman_active": true, "kinetic_energy": "Co 58%, O 24%, Mg 18%"}, {"frequency_cm-1": 439, "symmetry": "B2", "relative_intensity": null, "raman_active": false, "kinetic_energy": "O 99%", "motion": "stretches Co–O"}, {"frequency_cm-1": 441, "symmetry": "E1 (⊥ c)", "relative_intensity": 25, "raman_active": true, "kinetic_energy": "O 72%, Co 16%"}, {"frequency_cm-1": 447, "symmetry": "A2", "relative_intensity": null, "raman_active": false, "kinetic_energy": "O 97%", "motion": "stretches Co–O"}, {"frequency_cm-1": 448, "symmetry": "E2", "relative_intensity": null, "raman_active": true, "kinetic_energy": "O 75%"}, {"frequency_cm-1": 490, "symmetry": "E2", "relative_intensity": null, "raman_active": true, "kinetic_energy": "O 96%", "motion": "stretches Co–O"}, {"frequency_cm-1": 493, "symmetry": "A1 (∥ c)", "relative_intensity": 2, "raman_active": true, "kinetic_energy": "O 58%, Co 35%"}, {"frequency_cm-1": 496, "symmetry": "E1 (⊥ c)", "relative_intensity": 19, "raman_active": true, "kinetic_energy": "O 92%", "motion": "stretches Co–O"}, {"frequency_cm-1": 497, "symmetry": "B1", "relative_intensity": null, "raman_active": false, "kinetic_energy": "Co 61%, O 32%"}, {"frequency_cm-1": 503, "symmetry": "A2", "relative_intensity": null, "raman_active": false, "kinetic_energy": "O 83%, Co 17%", "motion": "stretches Co–O"}, {"frequency_cm-1": 517, "symmetry": "B2", "relative_intensity": null, "raman_active": false, "kinetic_energy": "O 83%, Co 17%", "motion": "stretches Co–O"}, {"frequency_cm-1": 523, "symmetry": "A1 (∥ c)", "relative_intensity": 6, "raman_active": true, "kinetic_energy": "Co 49%, O 48%", "motion": "stretches Co–O"}, {"frequency_cm-1": 536, "symmetry": "B1", "relative_intensity": null, "raman_active": false, "kinetic_energy": "O 70%, Co 23%", "motion": "stretches Co–O and Mg–O"}, {"frequency_cm-1": 536, "symmetry": "E2", "relative_intensity": null, "raman_active": true, "kinetic_energy": "O 84%", "motion": "stretches Co–O"}, {"frequency_cm-1": 537, "symmetry": "E1 (⊥ c)", "relative_intensity": 100, "raman_active": true, "kinetic_energy": "O 88%", "motion": "stretches Co–O"}, {"frequency_cm-1": 547, "symmetry": "E1 (⊥ c)", "relative_intensity": 20, "raman_active": true, "kinetic_energy": "O 85%, Co 15%", "motion": "stretches Co–O"}, {"frequency_cm-1": 550, "symmetry": "E2", "relative_intensity": null, "raman_active": true, "kinetic_energy": "O 88%", "motion": "stretches Co–O"}, {"frequency_cm-1": 595, "symmetry": "A1 (∥ c)", "relative_intensity": 0, "raman_active": true, "kinetic_energy": "O 79%"}, {"frequency_cm-1": 596, "symmetry": "E2", "relative_intensity": null, "raman_active": true, "kinetic_energy": "O 86%", "motion": "stretches Co–O"}, {"frequency_cm-1": 600, "symmetry": "E1 (⊥ c)", "relative_intensity": 35, "raman_active": true, "kinetic_energy": "O 85%", "motion": "stretches Co–O"}, {"frequency_cm-1": 601, "symmetry": "B1", "relative_intensity": null, "raman_active": false, "kinetic_energy": "O 84%", "motion": "stretches Mg–O"}, {"frequency_cm-1": 653, "symmetry": "B1", "relative_intensity": null, "raman_active": false, "kinetic_energy": "O 93%", "motion": "stretches Co–O and Mg–O"}, {"frequency_cm-1": 653, "symmetry": "A1 (∥ c)", "relative_intensity": 0, "raman_active": true, "kinetic_energy": "O 94%", "motion": "stretches Co–O and Mg–O"}, {"frequency_cm-1": 657, "symmetry": "E1 (⊥ c)", "relative_intensity": 0, "raman_active": true, "kinetic_energy": "O 87%", "motion": "stretches Co–O and Mg–O"}, {"frequency_cm-1": 662, "symmetry": "E2", "relative_intensity": null, "raman_active": true, "kinetic_energy": "O 87%", "motion": "stretches Co–O and Mg–O"}, {"frequency_cm-1": 686, "symmetry": "E1 (⊥ c)", "relative_intensity": 18, "raman_active": true, "kinetic_energy": "O 80%", "motion": "stretches Mg–O and Co–O"}, {"frequency_cm-1": 692, "symmetry": "E2", "relative_intensity": null, "raman_active": true, "kinetic_energy": "O 78%", "motion": "stretches Co–O and Mg–O"}, {"frequency_cm-1": 704, "symmetry": "A1 (∥ c)", "relative_intensity": 16, "raman_active": true, "kinetic_energy": "O 80%, Co 18%", "motion": "stretches Co–O and Mg–O"}, {"frequency_cm-1": 734, "symmetry": "A1 (∥ c)", "relative_intensity": 2, "raman_active": true, "kinetic_energy": "O 98%", "motion": "stretches Mg–O and Co–O"}, {"frequency_cm-1": 741, "symmetry": "B1", "relative_intensity": null, "raman_active": false, "kinetic_energy": "O 86%", "motion": "stretches Mg–O and Co–O"}, {"frequency_cm-1": 754, "symmetry": "B1", "relative_intensity": null, "raman_active": false, "kinetic_energy": "O 84%", "motion": "stretches Co–O and Mg–O"}]}, "ground_state": {"method": "r²SCAN+U", "program": "dft", "energy_above_hull_meV_per_atom": 79, "magnetic_order": "ferromagnetic", "kind_of_order_is_decided_in_this_method": false}, "notes_on_the_results": {"notes": ["The Born charges, as means over directions and each element's atoms, are 2.31 for Mg, 3.38 for Co and −1.84 for O. A line's dipole needn't follow from the mean Born charges, since their principal values run from 1.95 to 3.30 for Mg, from 0.81 to 5.75 for Co and from −3.15 to −0.46 for O.", "The remaining notes are on the crystal's structure and ground state.", "The magnetic order is undecided, since the lowest states are too close to rank with confidence.", "The gap depends on the order: in r²SCAN+U and on the same k-points, another state, with opposed spins and no net moment, has a gap that is 0.23 eV wider."]}, "run_times": {"this_property": ["r²SCAN+U finite-difference Γ-point phonons with their ground state (26 atoms, 144 k-points, spin-polarised): 16 min on 16 vCPUs (Intel Xeon).", "r²SCAN+U single point with Berry-phase polarisation, 21 runs (26 atoms, 196 k-points, spin-polarised): 26 s to 2.8 min each on 16 vCPUs, summing to 28 min.", "HSE06 single point (26 atoms, 48 k-points, spin-polarised): 4.9 min on 16 vCPUs (Intel Xeon).", "HSE06 DFPT permittivity and Born charges with their ground state (26 atoms, 48 k-points, further k-points of its own for the field's response, spin-polarised): 16 min on 32 vCPUs (Intel Xeon).", "Together these used 22 vCPU-hours."]}}